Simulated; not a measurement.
{"formula": "Fe2Pt8Al", "space_group": "C2/m", "property": "magnetic ground state among collinear orders", "method": {"name": "r²SCAN", "program": "dft", "known_error": "On metals of V to Ni other than oxides and halides in our tests, it told rightly whether a magnet has a net moment or is an antiferromagnet in 82 of 96, made strong magnets' net moments 14% too large on average, and gave moments to 13 of 22 that have no magnetic order. Its competing phases and elements may have used any of our builds. Put on one zero, their energies agreed within 0.13 meV per atom in nine of ten, but about one magnetic run in fifty ended in another state."}, "notes": ["The moments are spins alone, and a site's is that within a sphere whose radius is about 0.4 of its atom's shortest bond.", "A label such as Pt1 counts that element's sites, in the structure's order.", "The values with spin–orbit coupling rest on a further run, with no atom moved and the spins started along c. All the others leave it out.", "Moments that are too large can reverse the polarisation's sign, as they do in iron.", "r²SCAN puts the magnetic metals Cr, Fe and Co too low in energy beside many of their compounds, so one that has been made can seem unstable, most of all where that element is among its competing phases.", "In our tests r²SCAN made most magnetic metals' net moments too large, a few by over half. A weak moment can be several times too large, and even a large one may not be real."], "caution": "Some of these results are doubtful; see the notes after them.", "values": {"magnetic_order": "ferromagnetic", "kind_of_order_is_decided_in_this_method": true, "net_moment_μB_per_formula_unit": 8.47, "magnetisation_T": 0.61, "site_moments_μB": {"Fe": 3.42, "Pt1": 0.29, "Pt2": 0.25, "Pt3": 0.27, "Pt4": 0.18}, "spin_polarisation_at_fermi_level_percent": -28, "with_spin_orbit": {"sizes_of_spin_moments_μB": {"Fe": 3.41, "Pt": {"from": 0.16, "to": 0.26}}, "net_spin_moment_μB_per_formula_unit": 8.23}, "without_it_on_the_same_k_points": {"sizes_of_spin_moments_μB": {"Fe": 3.42, "Pt": {"from": 0.18, "to": 0.28}}, "net_spin_moment_μB_per_formula_unit": 8.45}, "list_of_orders": [{"order": "parallel spins", "energy_meV_per_magnetic_atom": 0}, {"order": "spins opposed in none of the Fe–Fe pairs at 2.89 Å, none at 4.65 Å and half at 5.96 Å", "energy_meV_per_magnetic_atom": 12.4}, {"order": "spins opposed in none of the Fe–Fe pairs at 2.89 Å, none at 4.65 Å and all at 5.96 Å", "energy_meV_per_magnetic_atom": 24}, {"order": "spins opposed in none of the Fe–Fe pairs at 2.89 Å, all at 4.65 Å and none at 5.96 Å", "energy_meV_per_magnetic_atom": 38}, {"order": "spins opposed in all of the Fe–Fe pairs at 2.89 Å, none at 4.65 Å and none at 5.96 Å", "energy_meV_per_magnetic_atom": 79}]}, "structure": {"cell": {"a": 13.828, "b": 3.953, "c": 6.155, "beta": 105.93}, "sites": [["Fe", "4i", 0.2756, 0, 0.3535], ["Pt", "4i", 0.0979, 0, 0.4548], ["Pt", "4i", 0.1795, 0, 0.9207], ["Pt", "4i", 0.3569, 0, 0.8017], ["Pt", "4i", 0.4541, 0, 0.2707], ["Al", "2a", 0, 0, 0]], "relaxed_in": "r²SCAN", "starting_structure": "a calculated one from the Alexandria database"}, "ground_state": {"method": "r²SCAN", "program": "dft", "energy_above_hull_meV_per_atom": 69}, "notes_on_the_results": {"notes": ["By their coarse meshes of k-points, the list's energies can be several meV off.", "The polarisation is averaged over about 0.1 eV, and is negative since it favours the minority spin.", "This is the lowest state found from 14 collinear starts. The list's distances and energies, per Fe, are from rougher runs with fewer k-points, on the structure relaxed from parallel spins. With the two compared states relaxed and with the full k-points, the best other state of short period (spins opposed in none of the pairs at 2.89 Å, none at 4.65 Å and all at 5.96 Å) lies 24 meV per Fe higher. An order that turns over less often, as with two layers up and two down, or unevenly, as with one spin in four, lies closer to parallel spins, at +11.7 meV per Fe with the full k-points, but isn't counted as the best other state. The list leaves out further states, from +70 up."]}}